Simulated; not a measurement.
{"series": "Re on Mg's site in MgO, at each charge, as a scatterer of heat", "what_changes": "the charge", "about": "These values are gathered from the members' own records, and the series may have further members that aren't given here. A pair of members is compared in the methods that have both. The methods disagree on it if two put it in opposite orders, each by more than any stated margin, and it's otherwise too close to tell if one is within that margin. Signs are counted likewise. A percentage is null where the mean size is within the margin. Agreement between methods doesn't show that they're right.", "quantities": [{"quantity": "the thermal resistivity that 1e20 defects per cm³ add at 300 K, in m K/kW", "methods_and_checks": ["Each value is from VASP's force constants in that method, our T-matrix for one defect, and phono3py's Boltzmann equation, with our own sum over the three lowest branches. HSE06 and PBEsol take part of their force constants from r²SCAN, so the three aren't independent. Scattering by free carriers is left out, and for dopants that give them the measured added resistivity is typically four times r²SCAN's. For other impurities r²SCAN's is typically off by a factor of 1.6, either way. Both missed our pass mark of 1.5. Defects nearly always lower the conductivity, so the tally of signs says little here."], "members": [{"member": "a charge of +2", "r²SCAN": 10.2, "HSE06": 10.4, "PBEsol": 10.6}, {"member": "a charge of −1", "r²SCAN": 13.5, "HSE06": 12.9, "PBEsol": 13.8}], "agreement": {"all methods": {"on_each_member's_sign": {"agree": 2, "disagree": 0}, "on_each_pair's_order": {"agree": 1, "disagree": 0}}, "HSE06 against r²SCAN": {"on_each_member's_sign": {"agree": 2, "disagree": 0}, "on_each_pair's_order": {"agree": 1, "disagree": 0}, "mean_difference": -0.2, "mean_absolute_difference_as_percent_of_the_mean_size": 3.4, "mean_absolute_difference_in_changes_between_members_as_percent_of_their_mean_size": 24.2}, "PBEsol against r²SCAN": {"on_each_member's_sign": {"agree": 2, "disagree": 0}, "on_each_pair's_order": {"agree": 1, "disagree": 0}, "mean_difference": 0.35, "mean_absolute_difference_as_percent_of_the_mean_size": 3.0, "mean_absolute_difference_in_changes_between_members_as_percent_of_their_mean_size": 3.0}}}, {"quantity": "the fall in the conductivity, as a mean over directions, at 300 K with 1e20 defects per cm³, in per cent", "methods_and_checks": ["Each value is from VASP's force constants in that method, our T-matrix for one defect, and phono3py's Boltzmann equation, with our own sum over the three lowest branches. HSE06 and PBEsol take part of their force constants from r²SCAN, so the three aren't independent. Scattering by free carriers is left out, and for dopants that give them the measured added resistivity is typically four times r²SCAN's. For other impurities r²SCAN's is typically off by a factor of 1.6, either way. Both missed our pass mark of 1.5. Defects nearly always lower the conductivity, so the tally of signs says little here."], "members": [{"member": "a charge of +2", "r²SCAN": 33.8, "HSE06": 34.7, "PBEsol": 34.9}, {"member": "a charge of −1", "r²SCAN": 40.5, "HSE06": 39.7, "PBEsol": 41.0}], "agreement": {"margin": 1.0, "all methods": {"on_each_member's_sign": {"agree": 2, "disagree": 0}, "on_each_pair's_order": {"agree": 1, "disagree": 0}}, "HSE06 against r²SCAN": {"on_each_member's_sign": {"agree": 2, "disagree": 0}, "on_each_pair's_order": {"agree": 1, "disagree": 0}, "mean_difference": 0.05, "mean_absolute_difference_as_percent_of_the_mean_size": 2.3, "mean_absolute_difference_in_changes_between_members_as_percent_of_their_mean_size": 25.4}, "PBEsol against r²SCAN": {"on_each_member's_sign": {"agree": 2, "disagree": 0}, "on_each_pair's_order": {"agree": 1, "disagree": 0}, "mean_difference": 0.8, "mean_absolute_difference_as_percent_of_the_mean_size": 2.2, "mean_absolute_difference_in_changes_between_members_as_percent_of_their_mean_size": 9.0}}}, {"quantity": "the guest's mean stiffness against being moved alone, as a change in per cent from that of the atom that it replaces", "methods_and_checks": ["Each value is from VASP's force constants in that method, our T-matrix for one defect, and phono3py's Boltzmann equation, with our own sum over the three lowest branches. HSE06 and PBEsol take part of their force constants from r²SCAN, so the three aren't independent. Scattering by free carriers is left out, and for dopants that give them the measured added resistivity is typically four times r²SCAN's. For other impurities r²SCAN's is typically off by a factor of 1.6, either way. Both missed our pass mark of 1.5."], "members": [{"member": "a charge of +2", "r²SCAN": 197.0, "HSE06": 206.0, "PBEsol": 199.0}, {"member": "a charge of −1", "r²SCAN": 100.0, "HSE06": 101.0, "PBEsol": 102.0}], "agreement": {"margin": 2.0, "all methods": {"on_each_member's_sign": {"agree": 2, "disagree": 0}, "on_each_pair's_order": {"agree": 1, "disagree": 0}}, "HSE06 against r²SCAN": {"on_each_member's_sign": {"agree": 2, "disagree": 0}, "on_each_pair's_order": {"agree": 1, "disagree": 0}, "mean_difference": 5.0, "mean_absolute_difference_as_percent_of_the_mean_size": 3.4, "mean_absolute_difference_in_changes_between_members_as_percent_of_their_mean_size": 8.2}, "PBEsol against r²SCAN": {"on_each_member's_sign": {"agree": 2, "disagree": 0}, "on_each_pair's_order": {"agree": 1, "disagree": 0}, "mean_difference": 2.0, "mean_absolute_difference_as_percent_of_the_mean_size": 1.3, "mean_absolute_difference_in_changes_between_members_as_percent_of_their_mean_size": 0.0}}}]}